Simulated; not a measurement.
{"series": "WO2Cl2* + H* → WO2Cl* + HCl* on tetragonal WSi₂(112)", "what_changes": "the layer that covers the face", "about": "These values are gathered from the members' own records, and the series may have further members that aren't given here. A pair of members is compared in the methods that have both. The methods disagree on it if two put it in opposite orders, each by more than any stated margin, and it's otherwise too close to tell if one is within that margin. Signs are counted likewise. A percentage is null where the mean size is within the margin. Agreement between methods doesn't show that they're right.", "quantities": [{"quantity": "the top above the reactants, in eV", "methods_and_checks": ["Plane-wave PAW DFT. rev-vdW-DF2 made the structures and vibrations, from starts that learned potentials proposed, and r²SCAN+rVV10, optB88-vdW and RPBE are single points on those structures. optB88-vdW is close kin to rev-vdW-DF2, so their agreement shows little. RPBE has no dispersion, so it binds large fragments too weakly, to the slab and to each other. A star marks what is adsorbed. Energies are electronic, with no zero-point energy unless they say so. PET-MAD ran with D3 dispersion. A covered cell keeps its whole layer, and no barrier to getting through that is counted. Against 15 barriers of small molecules on Ru, Rh, Ir and NiAl, derived from measurements (three are those of functionals that match molecular beams, one of them RPBE), the mean absolute error was 0.41 eV (46% of the mean size) in rev-vdW-DF2, 0.50 (55%) in r²SCAN+rVV10, 0.35 (39%) in optB88-vdW and 0.16 (18%) in RPBE. On average rev-vdW-DF2 put the 7 from the gas 0.56 eV (77%) too low, the 5 splittings on the surface 0.29 eV (31%) too low and the 3 recombinations 0.28 eV (22%) too high. In rev-vdW-DF2, 29 differences between them of over 0.2 eV (0.87 on average) were 58% off, and 86% had the right sign. So rev-vdW-DF2 missed our pass mark (0.2 eV and 25%, with differences under 50% off and 85% right in sign). RPBE met it. Trends between faces are barely tested. No measured case had a halogen, a precursor or a large ligand, or was on Mo or a silicide. That check is of clean faces. Among spectators only two values were checked, water's binding among O on Ru and CO's barrier to burning among O on Rh (with 0.44 of a layer, against the measured 0.5), and the mean absolute error was 0.18 eV (20% of the mean size) in rev-vdW-DF2, 0.33 (37%) in r²SCAN+rVV10, 0.18 (21%) in optB88-vdW and 0.27 (30%) in RPBE. These are too few for a pass."], "members": [{"member": "none", "rev-vdW-DF2": 1.83, "r²SCAN+rVV10": 1.98, "optB88-vdW": 1.9, "RPBE": 1.88}, {"member": "H*, 9 in the cell, or 7.2 a nm²", "note": "Its own record lists doubts. ", "rev-vdW-DF2": 1.71, "r²SCAN+rVV10": 1.83, "optB88-vdW": 1.76, "RPBE": 1.69}], "agreement": {"margin": 0.05, "all methods but RPBE": {"on_each_member's_sign": {"agree": 2, "disagree": 0}, "on_each_pair's_order": {"agree": 1, "disagree": 0}}, "all methods": {"on_each_member's_sign": {"agree": 2, "disagree": 0}, "on_each_pair's_order": {"agree": 1, "disagree": 0}}, "r²SCAN+rVV10 against rev-vdW-DF2": {"on_each_member's_sign": {"agree": 2, "disagree": 0}, "on_each_pair's_order": {"agree": 1, "disagree": 0}, "mean_difference": 0.135, "mean_absolute_difference_as_percent_of_the_mean_size": 7.6, "mean_absolute_difference_in_changes_between_members_as_percent_of_their_mean_size": 25.0}, "optB88-vdW against rev-vdW-DF2": {"on_each_member's_sign": {"agree": 2, "disagree": 0}, "on_each_pair's_order": {"agree": 1, "disagree": 0}, "mean_difference": 0.06, "mean_absolute_difference_as_percent_of_the_mean_size": 3.4, "mean_absolute_difference_in_changes_between_members_as_percent_of_their_mean_size": 16.7}, "RPBE against rev-vdW-DF2": {"on_each_member's_sign": {"agree": 2, "disagree": 0}, "on_each_pair's_order": {"agree": 1, "disagree": 0}, "mean_difference": 0.015, "mean_absolute_difference_as_percent_of_the_mean_size": 2.0, "mean_absolute_difference_in_changes_between_members_as_percent_of_their_mean_size": 58.3}}}]}